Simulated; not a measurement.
{"molecule": "Pt(OH)(hfac)", "what": "The cross section and rate for the ionisation of (hexafluoroacetylacetonato)(hydroxo)platinum by electrons, with its polarisability, in the gas", "formula": "C5H2F6O3Pt", "ligands": {"OH": "hydroxo", "hfac": "hexafluoroacetylacetonato"}, "about": "Each species is calculated as one molecule in vacuum, in its lowest form found. Molecules are chosen to fill series, and some have never been made.", "series": ["The ions of M(OH)(hfac), in the gas", "The ions of Pt(OH)X, in the gas"], "method": {"structure": "The lowest form found of the neutral, a singlet, from starts that the learned potential OrbMol-v2 proposed. It was relaxed in ωB97X-D3(BJ), in PySCF.", "cross_section": "The binary-encounter-Bethe (BEB) model of Kim and Rudd (Phys. Rev. A 50, 3954), a formula with no fitted constant, on the binding and kinetic energies of Hartree–Fock orbitals from PySCF 2.15.1. Those are in def2-TZVP. The level with the largest share (46%) of the orbital that ωB97X-D3(BJ)'s ion lacks is moved to ωB97M-V's vertical ionisation energy, as is any that lies above that, and the others keep Hartree–Fock's energies, which are often too deep. The rates depend strongly on those levels, so they're rougher than the peak. It's the total over all the ions that a collision gives, but leaves out excitation followed by autoionisation. Orbitals of like energies are listed together. Atoms beyond Ne have that basis uncontracted, and SBKJC core potentials, after Huo and Kim (Chem. Phys. Lett. 319, 576). Ionisation from those cores is left out.", "on_G₀W₀'s_levels": "The same sum, on ωB97X-D3(BJ)'s orbitals in that basis, with their binding energies from PySCF's G₀W₀ (density-fitted, by analytic continuation), and with no level moved. Each estimates a band of the photoelectron spectrum, without spin–orbit coupling, though beyond about 20 eV a real band often breaks up into satellites. Levels that DFT puts deeper than 40 eV only keep DFT's energies, and are marked so. A level's make-up is Löwdin's, in the free atoms' orbitals.", "dipole_and_polarisability": "ωB97M-V without its VV10 term, in PySCF, with all electrons in x2c-TZVPPall and diffuse functions. The polarisability is the electronic part alone, from the dipole in small static fields."}, "checks_against_measurements": ["On 1 measured peak cross section of a transition metal's compound, BEB on Hartree–Fock's levels is off by 0.30 Å² (2.0%), but that is too few to judge. BEB on G₀W₀'s levels is off by 9.7%.", "The rates, and the cross sections away from the peak, aren't checked.", "On 23 measured first photoelectron bands of transition metals' compounds (mostly closed shells), G₀W₀ is off by a mean of 0.25 eV (2.6%) and at most 0.7 eV, which passes the limit of 5% that was set beforehand. Their deeper levels aren't checked.", "On 16 measured polarisabilities (of hydrides, halides, three metallocenes and OsO4), ωB97M-V is off by a mean of 0.31 Å³ (3.6%), which passes the limit of 6% that was set beforehand, as do its trends. It had no case like this one, so this counts as unchecked."], "vertical_ionisation_energy_eV": {"ωB97M-V": 9.27, "PBE0-D3(BJ)": 9.06, "r²SCAN-D4": 8.84, "B2GP-PLYP-D3(BJ)": 9.44}, "Hartree–Fock_orbitals_[binding_eV,kinetic_eV,electrons]": [[10.8, 54.6, 2], [11.2, 58.6, 2, "moved to the ionisation energy"], [11.9, 62.2, 2], [12.2, 65.3, 2], [12.8, 60.7, 2], [13.5, 63.8, 2], [14.6, 63.0, 4], [15.8, 61.3, 2], [17.0, 56.3, 2], [17.5, 55.7, 4], [17.8, 69.6, 2], [18.0, 54.7, 2], [18.5, 94.6, 4], [18.9, 88.9, 8], [19.4, 60.5, 2], [20.0, 82.4, 8], [20.8, 62.5, 2], [22.0, 62.8, 4], [23.2, 74.7, 8], [24.4, 61.1, 2], [25.4, 69.4, 2], [27.7, 68.4, 2], [28.9, 63.2, 2], [30.9, 49.9, 2], [34.7, 73.2, 2], [39.8, 71.3, 4], [45.3, 105.0, 8], [47.9, 91.0, 4], [72.2, 64.0, 6], [122.3, 49.0, 2], [309.3, 435.9, 6], [314.2, 436.5, 4], [560.6, 794.4, 6], [717.5, 1013.4, 12]], "BEB_cross_section_Å²": {"10 eV": 0.0758, "12 eV": 0.401, "15 eV": 1.46, "20 eV": 4.0, "30 eV": 10.3, "50 eV": 17.5, "70 eV": 20.4, "100 eV": 21.6, "200 eV": 19.5, "500 eV": 12.7, "1000 eV": 8.01}, "its_peak": {"eV": 106, "Å²": 21.7}, "BEB_rate_coefficient_for_Maxwellian_electrons_m³_per_s": {"kT = 2 eV": {"value": 2.5e-16, "with_the_methods'_highest_and_lowest_ionisation_energies": [2.4e-16, 3e-16]}, "kT = 3 eV": {"value": 2.2e-15, "with_the_methods'_highest_and_lowest_ionisation_energies": [2.1e-15, 2.4e-15]}, "kT = 5 eV": {"value": 1.6e-14, "with_the_methods'_highest_and_lowest_ionisation_energies": [1.6e-14, 1.7e-14]}, "kT = 10 eV": {"value": 1e-13, "with_the_methods'_highest_and_lowest_ionisation_energies": [1e-13, 1e-13]}}, "on_G₀W₀'s_levels": {"G₀W₀_levels_[binding_eV,kinetic_eV,electrons,make-up]": [[9.3, 65.6, 2, "46% Pt 5d, 41% O 2p"], [9.7, 61.3, 2, "48% Pt 5d, 28% O 2p"], [10.0, 61.2, 2, "71% Pt 5d"], [10.2, 62.8, 2, "73% Pt 5d"], [11.1, 52.9, 2, "43% Pt 5d, 33% C 2p"], [11.7, 66.1, 2, "60% O 2p"], [12.4, 63.6, 2, "65% O 2p, 20% Pt 5d"], [13.2, 64.9, 2, "43% O 2p"], [13.7, 64.6, 2, "41% O 2p, 23% Pt 5d"], [15.4, 76.1, 6, "53% F 2p, 24% O 2p"], [15.8, 91.5, 6, "90% F 2p"], [16.3, 80.0, 4, "70% F 2p"], [16.4, 59.3, 2, "44% O 2p, 21% F 2p"], [16.4, 88.6, 2, "89% F 2p"], [16.7, 70.5, 2, "57% F 2p, 21% O 2p"], [17.2, 55.9, 2, "30% O 2p, 26% F 2p"], [17.2, 65.9, 2, "57% F 2p, 21% O 2p"], [17.4, 82.4, 6, "89% F 2p"], [18.4, 58.1, 2, "41% C 2p, 29% O 2p"], [19.1, 64.7, 2, "30% F 2p, 30% O 2p"], [19.4, 58.3, 2, "39% O 2p"], [20.9, 75.3, 8, "69% F 2p"], [21.6, 62.2, 2, "42% F 2p, 34% C 2p"], [22.6, 73.3, 2, "48% F 2p, 20% C 2p"], [24.3, 69.5, 2, "33% F 2p, 23% C 2p"], [25.2, 63.6, 2, "30% C 2p, 27% C 2s"], [26.2, 51.0, 2, "49% C 2s, 30% C 2p"], [30.0, 74.1, 2, "75% O 2s"], [33.6, 72.4, 4, "58% O 2s"], [38.7, 105.3, 8, "81% F 2s"], [40.3, 89.3, 4, "68% F 2s, 21% C 2s", "DFT's"], [64.1, 64.5, 4, "100% Pt 5p", "DFT's"], [64.8, 64.4, 2, "99% Pt 5p", "DFT's"], [110.2, 50.2, 2, "99% Pt 5s", "DFT's"], [282.8, 435.4, 6, "99% C 1s", "DFT's"], [287.4, 435.9, 4, "100% C 1s", "DFT's"], [524.5, 793.9, 6, "100% O 1s", "DFT's"], [675.5, 1012.8, 12, "100% F 1s", "DFT's"]], "BEB_cross_section_Å²": {"10 eV": 0.0909, "12 eV": 0.87, "15 eV": 2.57, "20 eV": 6.58, "30 eV": 14.3, "50 eV": 22.4, "70 eV": 25.4, "100 eV": 26.5, "200 eV": 23.3, "500 eV": 14.9, "1000 eV": 9.36}, "its_peak": {"eV": 99, "Å²": 26.5}, "BEB_rate_coefficient_for_Maxwellian_electrons_m³_per_s": {"kT = 2 eV": 4.6e-16, "kT = 3 eV": 3.7e-15, "kT = 5 eV": 2.5e-14, "kT = 10 eV": 1.4e-13}, "agreement": "Its first level, at 9.29 eV, is within 1% of ωB97M-V's vertical ionisation energy without its spin–orbit shift. Its peak is 22% above that on Hartree–Fock's levels, and its rate at kT = 3 eV is 71% above theirs."}, "in_ωB97M-V": {"dipole_moment_D": 1.75, "mean_polarisability_Å³": 17.3}, "atoms_in_ωB97X-D3(BJ)_Å": "Pt 0.000 0.000 0.000; O -0.432 0.141 1.848; H -0.124 0.970 2.238; F 0.695 -0.293 -5.277; C 1.145 -0.745 -4.097; F 1.010 -2.077 -4.081; F 2.449 -0.449 -4.007; C 0.381 -0.122 -2.908; O 0.759 -0.562 -1.797; C -0.615 0.838 -3.153; C -1.330 1.429 -2.121; C -2.421 2.472 -2.448; F -2.142 3.634 -1.843; F -3.611 2.040 -2.012; F -2.515 2.700 -3.766; O -1.237 1.246 -0.865; H -0.837 1.123 -4.178", "run_times": ["ωB97X-D3(BJ) relaxations of a neutral species, with its vibrations, and its single points in four functionals and with spin–orbit coupling, and its ions at that structure, its Hartree–Fock orbitals and its dipole in small fields, in PySCF (17 atoms): 4,130 s on 16 vCPUs (AMD EPYC).", "ωB97X-D3(BJ) single points of a neutral and its cation, with the neutral's Hartree–Fock orbitals and G0W0 levels, in PySCF (17 atoms): 291 s on 16 vCPUs (AMD EPYC)."]}